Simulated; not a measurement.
{"formula": "Ca2Ni5Zn5", "space_group": "Pmmm", "property": "electric field gradients and quadrupole couplings", "method": {"name": "r²SCAN", "program": "our DFT code", "known_error": "In our tests on 74 crystals, 83 quadrupole couplings of various elements lay typically 10% from the measured ones, and within 25% four times in five, though small ones can be far off."}, "notes": ["The gradients are for atoms at rest. Vzz is the tensor's principal value of largest size. A coupling is the size of eQVzz/h, for the isotope's tabulated quadrupole moment Q (Stone, IAEA, INDC(NDS)-0833, 2021). A site's number counts its element's sites in the structure's order."], "caution": "Some of these results are doubtful; see the notes after them.", "structure": {"cell": {"a": 3.914, "b": 5.136, "c": 8.893}, "sites": [["Ca", "1a", 0, 0, 0], ["Ca", "1g", 0, 0.5, 0.5], ["Ni", "1d", 0.5, 0, 0.5], ["Ni", "4v", 0.5, 0.2478, 0.2525], ["Zn", "1f", 0.5, 0.5, 0], ["Zn", "2q", 0, 0, 0.3329], ["Zn", "2r", 0, 0.5, 0.1792]], "relaxed_in": "r²SCAN", "starting_structure": "a calculated one from the Alexandria database"}, "values": {"sites": {"Ca1": {"Vzz_1e21_V_per_m2": 0.93, "asymmetry": 0.94, "isotope": "43Ca", "quadrupole_coupling_size_MHz": 0.916, "highest_NQR_line_MHz": 0.177}, "Ca2": {"Vzz_1e21_V_per_m2": 1.13, "asymmetry": 0.74, "isotope": "43Ca", "quadrupole_coupling_size_MHz": 1.11, "highest_NQR_line_MHz": 0.224}, "Ni1": {"Vzz_1e21_V_per_m2": -2.13, "asymmetry": 0.24, "isotope": "61Ni", "quadrupole_coupling_size_MHz": 8.33, "highest_NQR_line_MHz": 4.21}, "Ni2": {"Vzz_1e21_V_per_m2": -2.59, "asymmetry": 0.14, "isotope": "61Ni", "quadrupole_coupling_size_MHz": 10.1, "highest_NQR_line_MHz": 5.09}, "Zn1": {"Vzz_1e21_V_per_m2": -5.91, "asymmetry": 0.31, "Vzz_axis": "along c", "isotope": "67Zn", "quadrupole_coupling_size_MHz": 17.4, "highest_NQR_line_MHz": 5.14}, "Zn2": {"Vzz_1e21_V_per_m2": -7.13, "asymmetry": 0.19, "Vzz_axis": "along a", "isotope": "67Zn", "quadrupole_coupling_size_MHz": 21.0, "highest_NQR_line_MHz": 6.27}, "Zn3": {"Vzz_1e21_V_per_m2": -6.24, "asymmetry": 0.52, "Vzz_axis": "along a", "isotope": "67Zn", "quadrupole_coupling_size_MHz": 18.4, "highest_NQR_line_MHz": 5.27}}}, "ground_state": {"method": "r²SCAN", "program": "our DFT code", "energy_above_hull_meV_per_atom": 18, "magnetic_order": "none"}, "notes_on_the_results": {"notes": ["The gradient at Ni1 and Ni2 is less sure than the known error says. In our repeats of gradients over 0.3 × 10²¹ V/m² that passed our other checks, our DFT code's and VASP's sizes differed by over a quarter at 17 of 48 sites of Ni and 12 of 44 of Ir, against 4% of all others.", "At Ca1, Ca2, Ni1 and Ni2, a coarser mesh of k-points may change the gradient by up to a quarter, or by 0.04 × 10²¹ V/m² where it is small.", "Where the asymmetry is near 1, Vzz's sign and axis say little."]}, "run_times": {"this_property": ["Our DFT code, r²SCAN single point with electric field gradients (12 atoms, 1,080 k-points): 28 s on 16 vCPUs (AMD EPYC).", "Our DFT code, r²SCAN single point with electric field gradients (12 atoms, 504 k-points): 86 s on 4 vCPUs (AMD EPYC).", "Together these used 13 vCPU-minutes."]}}